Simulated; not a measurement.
{"formula": "Ba2MoO5", "space_group": "I4mm", "property": "large polarons", "method": {"name": "r²SCAN, by Fröhlich's model and Feynman's solution of it, from the band masses, the Born charges and the vibrations at Γ", "program": "dft", "known_error": "In our tests on six simple semiconductors and halides, the electrons' coupling lay within 20% of the value that follows from measurements in five (listed by Devreese, arXiv:cond-mat/0004497) and was half of it in CuCl (whose measured phonon we took from memory), and holes, edges of d or f bands and compounds of Pb, Bi or Po weren't tested."}, "notes": ["Masses are in electron masses, at the polar phonons' energy from each band edge, and α is the Fröhlich coupling. The model leaves out short-range forces, which can trap a carrier whatever its α.", "Here k is in the reciprocal vectors of the cell that is given.", "The remaining notes are on the crystal's structure and ground state.", "In a wide-gap oxide of Ti, V, Nb, Ta, Mo or W, the gap in r²SCAN is typically 0 to 15% below the measured edge of absorption, by our tests."], "caution": "Some of these results are doubtful; see the notes after them.", "structure": {"cell": {"a": 6.161, "c": 7.734}, "sites": [["Ba", "4b", 0, 0.5, 0], ["Mo", "2a", 0, 0, 0.254], ["O", "2a", 0, 0, 0.4802], ["O", "8c", 0.2087, 0.2087, 0.1916]], "relaxed_in": "r²SCAN", "starting_structure": "a calculated one from the Alexandria database"}, "values": {"electron_frohlich_coupling": 8.01, "electron_polaron_binding_meV": null, "electron_polaron_mass_m_e": null, "hole_frohlich_coupling": null, "hole_polaron_binding_meV": null, "hole_polaron_mass_m_e": null, "mean_longitudinal_polar_phonon_meV": 36}, "ground_state": {"method": "r²SCAN", "program": "dft", "energy_above_hull_meV_per_atom": 96, "magnetic_order": "none"}, "notes_on_the_results": {"notes": ["ε∞ is 3.43 and ε₀ is 16.0, and 1/ε∞ − 1/ε₀, as a mean over directions, is 0.226. The longitudinal polar modes that screen most lie between 10 and 93 meV. One mean stands for them only roughly.", "Electrons, at the zone-boundary point k = (0, 0, 1): the conductivity mass is 2.7, and α uses ⟨√m⟩² = 2.8. Summed over the polar modes, α is 8.01, and with a mean phonon of 36 meV the length √(ħ/2mω) is 6.1 Å. The polaron is bound by 349 meV, and its mass is 100. The polaron's binding and mass count as no value, since so strongly coupled a carrier may well trap itself and hop, which a large polaron's model doesn't describe.", "Holes, at Γ: the conductivity mass is 10, and α uses ⟨√m⟩² = 16. Summed over the polar modes, α is 19.17, and with a mean phonon of 36 meV the length √(ħ/2mω) is 2.6 Å. The polaron is bound by 1500 meV, and its mass is 28000. By direction and band, the masses run from about 9.5 to 38 or more, so one mass stands for them only roughly. The polaron's binding and mass are unsure, since so strongly coupled a carrier may well trap itself and hop, which a large polaron's model doesn't describe. None of these numbers for the holes counts as a value, since their band is so far from a parabola that the fitted conductivity mass may be far too light.", "In this method a strain lowers the structure's energy, so it is mechanically unstable, and these values are for it undistorted.", "The remaining notes are on the crystal's structure and ground state.", "The crystal lies 96 meV per atom above another structure of this formula, one built by analogy with a form of Ba₂IrO₅, in space group Pna2_1."]}, "run_times": {"this_property": ["r²SCAN DFPT Γ-point phonons, permittivity and Born charges with their ground state (8 atoms, 75 k-points, further k-points of its own for the field's response): 12 s on 16 vCPUs (Intel Xeon).", "r²SCAN single point with band energies, 4 runs (8 atoms, 75 k-points): from 6 s to 13 s (both of those: bands at 49 k-points) on 4 vCPUs, summing to 36 s.", "Together these used 5.6 vCPU-minutes."]}}